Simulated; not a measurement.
{"formula": "NbCo2B2", "space_group": "I4/mmm", "property": "optical response and colour of a metal", "method": {"name": "r²SCAN", "program": "dft", "known_error": "In our tests on 21 metals, its reflectance near 633 nm missed the measured one by 4 percentage points in the median, but by 19 to 28 in copper, TiN and AuAl₂, and in an earlier test by 38 in VN."}, "notes": ["The spectrum is that of independent particles, without local fields or spin–orbit coupling. The free electrons' damping isn't calculated, but taken as 0.1 eV. The transitions between bands are smeared by 0.1 eV, and their lifetimes, which would smooth peaks and dips, are left out.", "A reflectance is a flat surface's at normal incidence, and the colour is that of its mirror reflection in daylight. They and ε are means over polarisations. The film is free-standing and has that mean ε, and the sunlight is AM1.5G. The sphere is far smaller than the wavelength, and a value for a range is a mean over photon energy.", "The lowest plasmon is taken as the first energy at which ε₁ rises through zero with an ε₂ under 2, or under 5 if that zero is sharp. The strongest peak of energy loss can lie far higher. Over 8 eV ε₁ often grazes zero, so the plasmon can be many eV wide, and another zero could have counted. Its energy hasn't been tested against measurement.", "The remaining notes are on the crystal's structure and ground state.", "r²SCAN puts the magnetic metals Cr, Fe and Co too low in energy beside many of their compounds, so one that has been made can seem unstable, most of all where that element is among its competing phases."], "structure": {"cell": {"a": 3.363, "c": 8.439}, "sites": [["Nb", "2a", 0, 0, 0], ["Co", "4d", 0, 0.5, 0.25], ["B", "4e", 0, 0, 0.3902]], "relaxed_in": "r²SCAN", "starting_structure": "a calculated one from the Open Quantum Materials Database"}, "values": {"unscreened_plasma_energy_of_free_electrons_eV": 5.45, "least_unscreened_plasma_energy_over_polarisations_eV": 4.43, "polarisation_of_plasmon_and_onset": "along c", "lowest_plasmon_eV": 21.39, "interband_onset_eV": null, "reflectance_percent": {"450 nm": 47, "550 nm": 55, "633 nm": 58, "650 nm": 59}, "permittivity_at_633_nm": {"ε1": -1.8, "ε2": 22}, "interband_ε2": {"0.5 eV": 67, "0.75 eV": 31, "1 eV": 26, "1.25 eV": 29, "1.5 eV": 26, "2 eV": 21, "3 eV": 14, "5 eV": 12}, "plasmonic_quality_−ε1/ε2_at_633_nm": 0.08, "colour_CIELAB": {"L*": 79, "a*": 0, "b*": 7, "C*": 7}, "sunlight_absorbed_by_an_opaque_piece_percent": 39, "daylight_through_a_10_nm_film_percent": 23, "width_of_hyperbolic_range_eV": 0.0, "absorption_of_a_small_sphere_in_water_um2_per_um3": {"400 to 700 nm": 15, "700 to 1350 nm": 4.3}, "mean_interband_ε2_from_800_to_2500_nm": 32}, "ground_state": {"method": "r²SCAN", "program": "dft", "energy_above_hull_meV_per_atom": 16, "magnetic_order": "none"}, "notes_on_the_results": {"notes": ["The free electrons' plasma energy is 5.45 eV (4.4 across c and 7.1 along c). The plasmon is given for light polarised along c, where the crystal conducts best. That polarisation's ε₁ first rises through zero at 2.28 eV, but with an ε₂ of 14 that is too damped to count as a plasmon. The lowest zero that is sharp, or has little loss, is the plasmon at 21.39 eV.", "Up to 8 eV, the mean ε₂ of the transitions between bands has a local peak of 12 at 5.0 eV. For light polarised along c, the ε₂ of the transitions between bands is already over 1 at 0.3 eV, the lowest energy that is looked at, so no onset is given. A clear window, in which it stays under 1 just above the plasmon, is looked for only where the plasmon lies under 5 eV.", "At 633 nm, by axis, ε is 0.28 + 26i across c and −6.1 + 13i along c.", "The absorption of a small sphere of it in water has no strong, clear peak between 0.5 and 5 eV, but rises to 38 μm² per μm³ by 5 eV. The sphere's plasmon needs ε₁ near −3.5 and a small ε₂.", "From 5.61 eV to 6.77 eV, ε₁ is negative for one polarisation and positive for another, and that is the widest of several such stretches. But to count as hyperbolic it has to be larger in size than ε₂ in both, and no such range is 0.05 eV wide. Within that stretch it comes nearest at 6.32 eV, where ε is 1.7 + 9.5i across c and −3.7 + 8.8i along c."]}, "run_times": {"this_property": ["r²SCAN single point with independent-particle optics (5 atoms, 1,200 k-points, 300-point k-mesh for the optics, 61 bands, k·p interpolation between the k-points): 27 s on 4 vCPUs (AMD EPYC)."]}}